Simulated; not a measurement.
{"formula": "TiN", "space_group": "Fm-3m", "property": "the elastic constants, and the bulk, shear and Young's moduli", "method": {"name": "small strains, starting from the crystal as relaxed in vdW-DF2", "program": "VASP 6.6.1", "run_in": "vdW-DF2", "as_run": ["VASP strained the relaxed crystal, in vdW-DF2."], "in_general": "The cell is strained slightly along each independent direction, its atoms are relaxed, and the elastic constants are read from the stresses, in the ground state's own method and magnetic order. The moduli are Hill's means for a dense polycrystal at 0 K. They say how a perfect crystal gives at first, and nothing of when it yields or breaks. Our DFT code, VASP or ABINIT gives the forces and stresses, and our own scripts fit the constants to them. Outside our DFT code they also relax the atoms, and they correct VASP's stress for its cutoff."}, "notes": ["VASP strained the relaxed crystal, in vdW-DF2."], "values": {"bulk_modulus_in_GPa": 246, "shear_modulus_in_GPa": 165, "Young's_modulus_in_GPa": 404}, "structure": {"cell": {"a": 4.325}, "sites": [["Ti", "4a", 0, 0, 0], ["N", "4b", 0.5, 0.5, 0.5]], "relaxed_in": "vdW-DF2", "starting_structure": "a measured one from the Crystallography Open Database"}, "notes_on_the_results": {"notes": ["Elastic constants in GPa (atoms relaxed under strains of about 2%): C₁₁ = 493, C₁₂ = 123, C₄₄ = 152.", "A polycrystal, by Hill's mean: bulk modulus 246 GPa, shear modulus 165 GPa, Young's modulus 404 GPa, Poisson's ratio 0.23."]}, "run_times": {"this_calculation": ["The learned potential PET-OMat, finite-difference Hessian to precondition DFT's relaxation, 2 runs (2 atoms): 1 s each on 4 vCPUs (AMD EPYC).", "VASP, vdW-DF2 relaxation in a fixed cell for the elastic constants, 2 runs (2 atoms, 27×27×27 k-mesh, 1 step): 2.2 to 2.3 min each on 16 vCPUs.", "Together these used 72 vCPU-minutes."]}}